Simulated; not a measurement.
{"formula": "C24H32Cl2N8O2Pt", "space_group": "P-1", "property": "refractive index and optical absorption", "method": {"name": "r²SCAN+rVV10 by independent particles, moved to HSE06's gap, without excitons, local fields, phonons or spin–orbit coupling", "program": "dft", "known_error": "In our tests on three crystals of molecules or rare-gas atoms the refractive index was 6 to 9% too high, partly because their relaxed cells are denser than the measured ones."}, "notes": ["If p, d or f levels of Pt form a band edge, spin–orbit coupling mixes them, which can brighten a weak or forbidden transition, though not one that parity forbids, and can shrink the spread between polarisations.", "If this gap lies between the filled and the empty d levels of Pt, excitations within that shell can absorb light far below it.", "The onsets rest on HSE06's gap, which is too narrow in such crystals, and leave out excitons, which lower a real edge and so take back much of that error, or reverse it. In our two tests, that gap lay 0.3 and 0.4 eV above the measured edge of absorption.", "Coordinates of k are in the reciprocal axes of the conventional cell.", "The remaining notes are on the crystal's structure and ground state.", "In a crystal of molecules, the gap in r²SCAN+rVV10 was typically 35 to 45% narrower than by G₀W₀ in our tests.", "With spin–orbit coupling a gap in r²SCAN+rVV10 is usually too narrow, so it needn't be nearer the real one than the gap without."], "caution": "Some of these results are doubtful; see the notes after them.", "structure": {"cell": {"a": 7.989, "b": 8.459, "c": 10.524, "alpha": 96.96, "beta": 103.78, "gamma": 99.81}, "sites": [["N", "2i", 0.1513, 0.864, 0.099], ["N", "2i", 0.299, 0.261, 0.3229], ["N", "2i", 0.3415, 0.7169, 0.2635], ["N", "2i", 0.3512, 0.3119, 0.4524], ["H", "2i", 0.0056, 0.9483, 0.6601], ["H", "2i", 0.046, 0.4283, 0.1363], ["H", "2i", 0.0772, 0.3093, 0.4998], ["H", "2i", 0.0703, 0.5322, 0.7424], ["H", "2i", 0.1206, 0.4571, 0.8936], ["H", "2i", 0.153, 0.5771, 0.4202], ["H", "2i", 0.1688, 0.8718, 0.1988], ["H", "2i", 0.1831, 0.8181, 0.86], ["H", "2i", 0.1946, 0.3021, 0.2744], ["H", "2i", 0.3179, 0.0905, 0.7415], ["H", "2i", 0.3492, 0.704, 0.8981], ["H", "2i", 0.328, 0.3499, 0.7645], ["H", "2i", 0.3392, 0.4861, 0.6495], ["H", "2i", 0.382, 0.2299, 0.2689], ["H", "2i", 0.4982, 0.5229, 0.8073], ["H", "2i", 0.4562, 0.0131, 0.348], ["Pt", "1a", 0, 0, 0], ["C", "2i", 0.0596, 0.7536, 0.5346], ["C", "2i", 0.0825, 0.5597, 0.8486], ["C", "2i", 0.1059, 0.8992, 0.6243], ["C", "2i", 0.188, 0.6907, 0.4892], ["C", "2i", 0.2194, 0.7177, 0.9086], ["C", "2i", 0.2319, 0.7621, 0.0517], ["C", "2i", 0.2809, 0.9803, 0.6685], ["C", "2i", 0.3642, 0.7733, 0.5305], ["C", "2i", 0.4092, 0.9186, 0.6211], ["C", "2i", 0.4167, 0.4304, 0.7241], ["C", "2i", 0.4682, 0.6621, 0.3338], ["C", "2i", 0.4977, 0.7061, 0.4772], ["O", "2i", 0.3331, 0.6783, 0.1262], ["Cl", "2i", 0.2495, 0.1861, 1.001]], "relaxed_in": "r²SCAN+rVV10", "starting_structure": "a measured one from the Crystallography Open Database"}, "values": {"refractive_index_at_long_wavelengths": 1.79, "electronic_permittivity": 3.21, "refractive_index_at_589_nm": 1.85, "refractive_index_at_589_nm_by_polarisation": {"at 39° from b": 1.69, "at 46° from c": 1.83, "at 44° from a": 2.03}, "birefringence_at_long_wavelengths": 0.265, "birefringence_at_589_nm": 0.336, "abbe_number": 16, "onset_of_direct_absorption_at_1_per_μm_eV": 3.58, "onset_above_band_gap_eV": 0.09, "onset_of_direct_absorption_at_10_per_μm_eV": 3.83, "direct_absorption_at_589_nm_per_μm": 0, "efficiency_of_an_ideal_solar_cell_0.5_μm_thick_by_direct_absorption_percent": 0.9}, "ground_state": {"method": "r²SCAN+rVV10", "program": "dft", "energy_above_hull_meV_per_atom": 264, "magnetic_order": "none"}, "notes_on_the_results": {"notes": ["Every transition is moved up by 0.95 eV, which makes the least direct gap 3.58 eV, as in HSE06. The band gap in HSE06 is 3.49 eV, and without phonons nothing is absorbed between the two.", "The transition across r²SCAN+rVV10's least direct gap, at the zone-boundary point k = (0.5, 0, −0.5), is weak: its Kane energy 2|p|²/m is 0.14 eV, as a mean over polarisations. The first transition at that point whose mean Kane energy is 1 eV or more lies 0.63 eV higher.", "Some polarisation reaches 1 per μm at 3.58 eV, and each has done so by 4.26 eV. But they don't all reach it at once until 4.58 eV.", "Up to 11 eV, the mean ε₂, smoothed by 0.1 eV, has 6 peaks, of which the lowest in energy and the most prominent are 4.0 at 4.1 eV, 1.6 at 5.3 eV, 3.5 at 6.3 eV and 2.8 at 7.0 eV.", "Spin–orbit coupling, which is left out, narrows the least direct gap by 0.12 eV, and may move the onsets by as much."]}, "run_times": {"this_property": ["HSE06 single point with band energies (69 atoms, 18 k-points, bands at 8 k-points): 76 s on 32 vCPUs (Intel Xeon).", "r²SCAN+rVV10 single point with independent-particle optics (69 atoms, 36 k-points, 275 bands, k·p interpolation between the k-points): 76 s on 16 vCPUs (Intel Xeon).", "r²SCAN+rVV10 single point with independent-particle optics (69 atoms, 36 k-points, 1 k-point for the optics, 101 empty bands): 53 s on 16 vCPUs (Intel Xeon).", "Together these used 75 vCPU-minutes."]}}